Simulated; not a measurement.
{"material": "amorphous Nb₆₀Hf₃₃Te₇ oxide", "nominal_atomic_percent": {"Hf": 10.0, "Nb": 18.18, "O": 69.7, "Te": 2.12}, "how_its_cells_were_made": "The learned potential PET-MAD-S 1.6 cooled 6 melts of about 99 atoms (starting temperature 3600 to 4400 K) at 80 to 97 K/ps, with its pressure corrected to DFT's, to 45% of their starting temperature, and then to 300 K in a few ps. VASP, in r²SCAN+rVV10 without spin, then relaxed each glass's atoms and volume at 0 K. Springs kept the hot anions from pairing. So fast a quench leaves more disorder than a real glass has, and the composition may really crystallise or unmix.", "cell": "Number 2 of 6. One cell's values scatter about the glass's.", "atoms_in_the_cell": {"Hf": 10, "Nb": 18, "O": 69, "Te": 2}, "structure": {"method": "A learned potential's quench, last relaxed in r²SCAN+rVV10 by our DFT code.", "cubic_cell_side_angstrom": 11.031, "positions_angstrom": {"Hf": [[4.33, 4.13, 5.38], [5.86, 1.4, 7.1], [3.1, 0.53, 5.6], [10.08, 5.17, 4.49], [7.06, 2.88, 4.03], [9.56, 1.57, 5.46], [1.49, 8.44, 4.53], [9.36, 8.12, 3.31], [8.44, 10.62, 0.13], [2.6, 1.91, 0.4]], "Nb": [[3.97, 7.97, 6.43], [0.74, 11.0, 2.6], [6.68, 10.17, 4.88], [2.87, 8.96, 1.05], [6.54, 8.48, 1.28], [5.08, 0.53, 2.02], [10.72, 9.19, 7.82], [0.88, 2.09, 7.91], [0.58, 5.64, 7.93], [3.53, 4.73, 9.01], [6.52, 6.59, 4.69], [2.78, 10.55, 8.76], [6.38, 2.05, 10.51], [8.36, 10.98, 8.0], [6.88, 5.21, 10.7], [9.36, 3.38, 9.89], [7.26, 7.51, 7.94], [9.86, 2.15, 1.74]], "O": [[6.78, 10.51, 6.96], [9.86, 0.24, 1.46], [8.03, 1.67, 7.19], [10.38, 4.4, 2.61], [3.22, 2.45, 5.36], [4.85, 9.33, 1.23], [2.33, 6.14, 8.65], [5.94, 2.92, 5.8], [3.27, 10.36, 10.51], [1.47, 5.8, 2.05], [1.71, 0.51, 7.12], [6.1, 10.25, 3.1], [7.51, 6.51, 6.42], [9.89, 7.03, 1.66], [9.52, 10.35, 9.47], [7.24, 0.51, 9.46], [10.68, 3.26, 0.31], [3.31, 9.39, 5.38], [8.74, 4.87, 0.21], [2.61, 8.36, 2.85], [1.15, 9.89, 1.14], [7.17, 9.01, 10.63], [2.83, 3.27, 1.91], [4.63, 1.58, 0.32], [2.41, 7.09, 5.87], [6.7, 0.5, 0.86], [10.25, 2.04, 8.82], [8.87, 3.48, 4.96], [0.11, 2.46, 6.24], [6.55, 7.52, 3.08], [10.97, 7.02, 4.21], [5.47, 7.75, 7.91], [0.97, 9.81, 8.96], [2.77, 7.49, 0.16], [8.26, 9.19, 4.7], [2.95, 3.67, 10.42], [4.08, 4.18, 7.35], [5.12, 0.39, 5.33], [1.6, 3.79, 8.13], [5.43, 2.27, 8.93], [1.93, 1.37, 9.54], [0.92, 1.61, 1.61], [7.67, 0.97, 4.67], [5.48, 2.0, 3.03], [10.81, 7.33, 8.23], [6.41, 6.66, 0.75], [7.53, 3.55, 9.43], [8.29, 9.21, 1.81], [3.2, 0.38, 2.03], [3.23, 5.0, 3.91], [4.87, 6.22, 5.72], [1.72, 10.89, 4.2], [5.16, 5.32, 9.71], [8.27, 2.74, 2.43], [4.09, 0.44, 7.62], [6.13, 4.77, 4.08], [5.75, 8.48, 5.38], [8.62, 8.9, 7.71], [8.51, 6.3, 4.14], [8.61, 1.87, 0.02], [10.32, 4.79, 8.98], [3.25, 8.89, 7.98], [6.24, 3.65, 0.57], [10.39, 1.38, 3.61], [9.93, 11.01, 6.85], [7.69, 6.35, 9.26], [10.86, 9.43, 3.43], [0.5, 9.06, 6.23], [0.08, 5.23, 6.23]], "Te": [[10.79, 5.52, 1.06], [3.22, 5.07, 2.06]]}}, "density": {"method": "The volume that VASP's r²SCAN+rVV10 gave after the learned potential's quench.", "known_error": "It was 4% from the measured density (root mean square) in 45 oxide glasses and dense films.", "g_per_cm3": 5.96}, "thermal_conductivity": {"method": "Calculated by the harmonic theory of Allen and Feldman, in r²SCAN+rVV10 without spin, by our plane-wave PAW DFT code. That relaxed the cell's atoms again at its volume, to 0.003 eV/Å, and found its force constants by perturbation theory, at 500 eV and Γ. They were interpolated to 4×4×4 wavevectors, with the long-ranged forces of the Born charges. A mode's diffusivity sums its couplings to the others by the heat flux, and we gave that sum's delta function a Gaussian's standard deviation of 1.1 meV, which is four spacings of the lower half of the modes. The modes have Bose–Einstein statistics, and the structure is frozen at every temperature. Anharmonicity, the long free paths of sound waves, any electrons' heat and a film's interfaces are left out.", "known_error": "It usually reads low, and it failed its check on films. For about 55 bulk oxide glasses at room temperature, it gave a median 0.8 of the measured value, and 0.65 to 1.1 for eight in ten. About a quarter of those were measured as diffusivities, which we multiplied by our own heat capacities. For 19 oxide and nitride films the median was 0.8 too, but that range was 0.5 to 1.6, and it predicted the changes between one laboratory's films no better than assuming none. In–Zn and In–Ga–Zn oxides read 0.45 to 0.75, and no oxide of Hf or Zr could be checked. Other temperatures are nearly unchecked, and the cold values can be much lower still, as Si₃N₄'s was at 100 K.", "cautions": ["Some of these results are doubtful; see the notes after them."], "at_300_k_w_per_m_k": 0.794, "along_x_y_and_z_at_300_k_w_per_m_k": [0.817, 0.779, 0.787], "by_temperature_w_per_m_k": {"100 K": 0.403, "150 K": 0.551, "200 K": 0.657, "250 K": 0.736, "300 K": 0.794, "400 K": 0.871, "500 K": 0.916, "600 K": 0.943}, "notes_on_the_results": {"cautions": ["In this cell, some interpolated modes away from Γ are imaginary, and are left out."]}}, "dielectric_response": {"method": "Perturbation theory in r²SCAN+rVV10 by our DFT code, on a shifted 2×2×2 mesh, with the ions' part from the harmonic modes at Γ. One soft mode can dominate that part in a cell.", "known_error": "These weren't themselves checked against measurements. In 356 oxide cells both constants were a median 2% above those of a method in VASP, whose static constant erred by about 25% against measured oxides. That one was 1.6 to 1.8 times too high for five of nine films with much La or Zr, and only 0.4 to 0.6 of the four highest measured constants, those of Nb₂O₅, SrTa₂O₆, LaLuO₃ and a bismuth borate.", "electronic_dielectric_constant": 4.64, "static_dielectric_constant": 26.7, "mean_born_charges_e": {"Hf": 5.51, "Nb": 6.19, "O": -2.54, "Te": 4.17}}, "run_times": ["r²SCAN+rVV10 relaxation, perturbation theory with a field and Allen–Feldman sums in our DFT code (99 atoms): 642 s on 16 vCPUs (AMD EPYC)."]}